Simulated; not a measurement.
{"kind": "a ferroelectric domain wall in a random alloy", "material": "Hf₀.₉₂₉Y₀.₀₃₆Nb₀.₀₃₆O₂", "phase": "the polar orthorhombic phase (Pca2₁), with its long axis a, its polar and spacer layers of oxygen stacked along b, and its polar axis c. Its non-polar parent is taken as the cubic fluorite", "condition": "on its own relaxed lattice", "wall": "180° wall on (010), with the tetragonal pattern reversed and the polar layers in register, which is locally Pbca", "domains": "B is A under the operation (a,b,−c) about a cation's site of the cubic fluorite. The tetragonal pattern is the oxygen columns' alternating shift along a.", "route": "As the wall moves, the threefold oxygens pass through the cations' plane, into the next tetrahedron along c. A layer that is half switched shears towards the monoclinic phase, and isn't counted as a form of this wall.", "method": "Plane-wave PAW DFT at 0 K, with no applied field and no zero-point energy, in the DFT code, whose builds are named with the runs below. The main method is r²SCAN+rVV10, on whose forces the structures were relaxed. The periodic cell has 168 sites and two walls, and is 35 Å long. It holds one random arrangement (number 1), with the guests spread evenly over the planes, and its lattice is the single domain's, relaxed in the host's shape. The wall's energy is the mean of four walls, from two cells in which the domains have changed places, so that the alloy's local preference for either domain cancels. One wall was then put at four places, 5.0 Å apart, which climbing elastic bands join. The learned potential PET-MAD proposed starts and steps. It relaxed 6 shaken copies of each single domain, 11 of each place of the wall and several starting paths for each band, and DFT tried the lowest. A copy of a single domain in which a row had reversed wasn't counted, though in a rich alloy one can be lower. The values in r²SCAN, PBEsol, LDA and HSE06 are single points on the main method's structures, stretched as each one's lattice of the pure host is, which tend to agree better than separate relaxations would. In a rich alloy the pure host's stretch leaves the other methods under stress. The DFT code's energies are on a shifted 2×2×1 k-mesh, at a cutoff of 540 eV (510 in HSE06). Its search for lower electronic states was on for each of those points, which were closed shells, without spin.", "numerical_checks": "One arrangement in a small cell is only a sample. Along one series of AlScN the wall's energy strayed from a smooth trend by up to about 20%. Barriers hold only for the cell that is named, since in AlN eight lone defects' effects on one changed by 100% of their mean size, on average, in a cell of twice the area.", "series": ["The 180° wall on (010), with the tetragonal pattern reversed and the polar layers in register, which is locally Pbca, moving so that the threefold oxygens pass through the cations' plane, into the next tetrahedron along c, in HfO₂ alloyed with Y and Nb in the ratio 1:1, in arrangement 1, changing the share of its Hf that is replaced", "The 180° wall on (010), with the tetragonal pattern reversed and the polar layers in register, which is locally Pbca, moving so that the threefold oxygens pass through the cations' plane, into the next tetrahedron along c, in HfO₂ with about 8% of its Hf replaced, in arrangement 1, changing the guests"], "lab_check": "No measured wall energy, barrier or binding energy was found for HfO₂ or ZrO₂, so these values are unchecked. Of the first twelve 180° walls calculated in Hf₀.₅Zr₀.₅O₂, the main method's lowest is the one that is locally Pbca, which is the one that has been imaged (PMC8814215). That is a weak test, since earlier calculations agree. A preprint's line scans find more La at two of HfO₂'s walls than in the domains (arXiv:2603.15041), and our mark, set beforehand, was that La paired with a vacancy binds by over 0.05 eV at more than half of the walls. It does so at four of the six that were calculated, one of them by only 0.07 eV, and the other two give no binding, since the vacancy hops. That too is weak, as it tests only a sign, and our rule for telling a hop was settled after those runs.", "doubts": ["Some of these results are doubtful; see the notes after them."], "wall_energy_mJ_per_m2": {"r²SCAN+rVV10": -48, "r²SCAN": -37, "PBEsol": -40, "LDA": -48, "HSE06": -29}, "mean_barrier_of_the_three_steps_in_both_directions_mJ_per_m2": {"r²SCAN+rVV10": 289, "r²SCAN": 300, "PBEsol": 283, "LDA": 296, "HSE06": 323}, "agreement": "The methods agree on the sign of the wall's energy, and span 40% of the largest value. The methods agree on the sign of the mean barrier to one step of the wall, and span 12% of the largest value.", "frame": "The wall lies in the xy plane, with the domain A above it and B below, and a step moves it upwards, so that B grows. From the non-polar parent, A's cations are shifted against its anions towards +x, and B's towards −x, and at a 90° wall both towards +z as well. A row is a line of atoms along x.", "steps": [{"band": 1, "cations_beside_the_oxygens_that_move": {"Hf": 8}, "barrier_upwards_and_downwards_eV": {"r²SCAN+rVV10": [0.862, 0.922], "r²SCAN": [0.89, 0.963], "PBEsol": [0.844, 0.901], "LDA": [0.881, 0.926], "HSE06": [0.966, 1.047]}}, {"band": 2, "cations_beside_the_oxygens_that_move": {"Hf": 7, "Y": 1}, "barrier_upwards_and_downwards_eV": {"r²SCAN+rVV10": [0.995, 0.956], "r²SCAN": [1.04, 1.01], "PBEsol": [0.968, 0.933], "LDA": [0.986, 0.944], "HSE06": [1.113, 1.094]}}, {"band": 3, "cations_beside_the_oxygens_that_move": {"Hf": 8}, "barrier_upwards_and_downwards_eV": {"r²SCAN+rVV10": [1.016, 0.983], "r²SCAN": [1.057, 1.012], "PBEsol": [0.992, 0.959], "LDA": [1.019, 0.997], "HSE06": [1.14, 1.086]}}], "in_r²SCAN+rVV10": {"lattice_Å": {"a": 5.237, "b": 5.027, "c": 5.05}, "shift_between_the_domains_as_a_share_of_the_pure_host's": 1.007, "wall's_area_in_the_cell_Å2": 52.9, "pure_host's_wall_energy_mJ_per_m2": -39, "bonds_and_charges": {"about": "An ion's neighbours are the counter-ions within 1.27 times the mean of its three shortest bonds.", "in_a_single_domain": {"O": {"least_and_most_Bader_charge": [-1.38, -1.25]}, "Hf": {"ions_by_number_of_neighbours": {"7": 52}, "shortest_mean_longest_bond_Å": [1.983, 2.145, 2.313], "least_and_most_Bader_charge": [2.72, 2.74]}, "Y": {"ions_by_number_of_neighbours": {"7": 2}, "shortest_mean_longest_bond_Å": [2.153, 2.272, 2.347], "least_and_most_Bader_charge": [2.25, 2.25]}, "Nb": {"ions_by_number_of_neighbours": {"7": 2}, "shortest_mean_longest_bond_Å": [1.894, 2.072, 2.215], "least_and_most_Bader_charge": [2.88, 2.88]}}, "within_2.9_Å_of_the_walls": {"O": {"least_and_most_Bader_charge": [-1.38, -1.36]}, "Hf": {"ions_by_number_of_neighbours": {"7": 16}, "shortest_mean_longest_bond_Å": [1.983, 2.142, 2.267], "least_and_most_Bader_charge": [2.72, 2.74]}}}, "about_the_shift_between_the_domains": "It's the oxygens' travel on this route, which grows as the polar distortion weakens."}, "gap_on_the_k-mesh,_which_misses_Γ,_in_a_single_domain_and_with_the_walls_eV": {"r²SCAN+rVV10": [3.23, 3.27], "HSE06": [4.24, 4.28]}, "structure_in_r²SCAN+rVV10": {"about": "The atoms within 2.9 Å of the plane where the domains were joined, in Å.", "cell": [[5.05, 5.237, 0.0], [-5.05, 5.237, 0.0], [-0.033, -0.001, 35.125]], "atoms": ["O -0.640 1.942 -2.161", "O -3.143 5.927 -2.140", "O -0.590 4.572 -2.897", "O -0.618 7.186 -2.151", "O -3.150 0.686 -2.148", "Hf 0.038 0.189 -1.161", "Hf 2.569 2.449 -1.132", "Hf 0.034 5.423 -1.149", "Hf -2.499 2.445 -1.152", "O 1.280 1.374 0.218", "O -1.240 6.487 0.189", "O 1.255 3.879 -0.250", "O 3.792 4.006 -0.319", "O 1.279 6.606 0.198", "O -1.245 1.251 0.198", "O -3.795 3.877 -0.260", "O -1.269 3.989 -0.249", "Hf -0.037 2.801 1.157", "Hf -2.539 5.056 1.158", "Hf -0.005 8.057 1.151", "Hf 2.513 5.049 1.140", "O 0.452 1.920 2.879", "O -1.848 5.821 2.852", "O 0.663 4.530 2.133", "O 3.207 3.300 1.956", "O 0.596 7.188 2.890", "O -4.406 4.571 2.114", "O -1.940 3.239 2.059"]}, "notes_on_the_results": {"doubts": ["The three steps happen to pass no Nb."]}, "run_times": ["r²SCAN+rVV10 relaxation of the unit cell, with starts or steps proposed by the learned potential PET-MAD, and its Berry phases (12 atoms): 73 s on 8 vCPUs (AMD EPYC).", "r²SCAN+rVV10 relaxations and elastic bands of a clean wall in the DFT code, with starts or steps proposed by the learned potential PET-MAD (84 atoms): 2,595 s on 8 vCPUs (AMD EPYC).", "r²SCAN+rVV10 single points, with a search for lower electronic states (84 atoms): 558 s on 8 vCPUs (AMD EPYC).", "r²SCAN+rVV10 relaxations of the alloy's two single domains, in the DFT code, with starts or steps proposed by the learned potential PET-MAD (168 atoms): 492 s on 16 vCPUs (Intel Xeon).", "r²SCAN+rVV10 relaxations of the alloy with the wall at one place, in the DFT code, with starts or steps proposed by the learned potential PET-MAD, 5 runs (168 atoms): 211 to 531 s each on 16 vCPUs (AMD EPYC, Intel Xeon).", "r²SCAN+rVV10 elastic bands of one step of the wall, in the DFT code, with starts or steps proposed by the learned potential PET-MAD, 3 runs (168 atoms): 1,031 to 1,909 s each on 16 vCPUs (AMD EPYC, Intel Xeon).", "r²SCAN+rVV10 single points, with a search for lower electronic states (168 atoms): 5,359 s on 16 vCPUs (Intel Xeon).", "r²SCAN relaxation of the unit cell, with starts or steps proposed by the learned potential PET-MAD, and its Berry phases (12 atoms): 61 s on 8 vCPUs (AMD EPYC).", "r²SCAN single points, with a search for lower electronic states (168 atoms): 2,555 s on 16 vCPUs (Intel Xeon).", "PBEsol relaxation of the unit cell, with starts or steps proposed by the learned potential PET-MAD, and its Berry phases (12 atoms): 63 s on 8 vCPUs (AMD EPYC).", "PBEsol single points, with a search for lower electronic states (168 atoms): 379 s on 16 vCPUs (AMD EPYC).", "LDA relaxation of the unit cell, with starts or steps proposed by the learned potential PET-MAD, and its Berry phases (12 atoms): 55 s on 8 vCPUs (AMD EPYC).", "LDA single points, with a search for lower electronic states (168 atoms): 316 s on 16 vCPUs (AMD EPYC).", "HSE06 relaxation of the unit cell, with starts or steps proposed by the learned potential PET-MAD (12 atoms): 63 s on 8 vCPUs (AMD EPYC).", "HSE06 single points, with a search for lower electronic states (168 atoms): 10,821 s on 16 vCPUs (Intel Xeon)."]}